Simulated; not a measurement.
{"formula": "Li2Pb2CuB4O10", "space_group": "C2/c", "property": "magnetic ground state among collinear orders", "method": {"name": "r²SCAN+U (U = 3 eV on Cu)", "program": "dft", "known_error": "It can choose the wrong order, or give one to a crystal that really has none, and on three antiferromagnets of divalent Cu in our tests, r²SCAN with a U made the strongest coupling 1.3 to 1.9 times the measured one. Its competing phases and elements may have used one too. Put on one zero, their energies agreed within 0.13 meV per atom in nine of ten, but about one magnetic run in fifty ended in another state."}, "notes": ["The moments are spins alone, and a site's is that within a sphere whose radius is about 0.4 of its atom's shortest bond.", "A label such as O4 counts that element's sites, in the structure's order.", "The values with spin–orbit coupling rest on a further run, with no atom moved and the spins started along c. All the others leave it out.", "In our tests on ten oxides and oxychlorides of divalent Cu, the gap in r²SCAN with a U missed measured ones by 0.4 eV on average, and was from 1.0 too narrow to 0.4 too wide.", "Where Cu is beyond divalent, the gap and the moments can be false: r²SCAN with a U gave both to LaCuO₃, whose films are paramagnetic metals (Wang et al., arXiv:2504.07369, 2025)."], "caution": "Some of these results are doubtful; see the notes after them.", "values": {"magnetic_order": "ferromagnetic", "kind_of_order_is_decided_in_this_method": false, "net_moment_μB_per_formula_unit": 1.0, "magnetisation_T": 0.051, "site_moments_μB": {"Cu": 0.71, "O4": 0.05, "O5": 0.05}, "with_spin_orbit": {"sizes_of_spin_moments_μB": {"Cu": 0.71}, "net_spin_moment_μB_per_formula_unit": 1.0}, "without_it_on_the_same_k_points": {"sizes_of_spin_moments_μB": {"Cu": 0.71}, "net_spin_moment_μB_per_formula_unit": 1.0}, "list_of_orders": [{"order": "spins opposed in none of the Cu–Cu pairs at 4.81 Å, all at 7.17 Å and none at 7.36 Å", "energy_meV_per_magnetic_atom": -0.1}, {"order": "spins opposed in all of the Cu–Cu pairs at 4.81 Å, none at 7.17 Å and half at 7.36 Å", "energy_meV_per_magnetic_atom": -0.1}, {"order": "spins opposed in none of the Cu–Cu pairs at 4.81 Å, all at 7.17 Å and all at 7.36 Å", "energy_meV_per_magnetic_atom": -0.1}, {"order": "spins opposed in all of the Cu–Cu pairs at 4.81 Å, half at 7.17 Å and half at 7.36 Å", "energy_meV_per_magnetic_atom": -0.1}, {"order": "parallel spins", "energy_meV_per_magnetic_atom": 0}]}, "structure": {"cell": {"a": 16.78, "b": 4.814, "c": 13.907, "beta": 125.23}, "sites": [["Li", "8f", 0.1843, 0.1858, 0.1334], ["Pb", "8f", 0.0324, 0.1803, 0.6395], ["Cu", "4c", 0.25, 0.25, 0], ["B", "8f", 0.1257, 0.291, 0.4794], ["B", "8f", 0.1521, 0.3145, 0.3184], ["O", "8f", 0.0829, 0.1205, 0.5175], ["O", "8f", 0.1178, 0.187, 0.3796], ["O", "8f", 0.1267, 0.1953, 0.2157], ["O", "8f", 0.1671, 0.4645, 0.0293], ["O", "8f", 0.2031, 0.4446, 0.855]], "relaxed_in": "r²SCAN+U (U = 3 eV on Cu)", "starting_structure": "a calculated one from the Materials Project"}, "ground_state": {"method": "r²SCAN+U", "program": "dft", "energy_above_hull_meV_per_atom": 3}, "notes_on_the_results": {"notes": ["By their coarse meshes of k-points, the list's energies can be several meV off.", "The lowest orders that were compared lie within 1 meV per magnetic atom of each other, so in this method the crystal would order only below about 10 K, if at all, unless other pairs of spins couple more strongly.", "The magnetic order is undecided, since the lowest states are too close to rank with confidence. One of them has opposed spins and no net moment, and the values are for another.", "No state is clearly lower than this one, of those found from nine collinear starts. The list's distances and energies, per Cu, are from rougher runs with fewer k-points, on the structure relaxed from parallel spins. With the two compared states relaxed and with the full k-points, the lowest of them lies 0.1 meV per Cu below this state, which is too little to count. The gap depends on the order: in r²SCAN+U and on the same k-points, another state, with opposed spins and no net moment, has a gap that is 0.14 eV wider. The list leaves out further states, from 0.0 up.", "The electrons with a U may settle in several states, and this is the lowest that a search found in this cell."]}}